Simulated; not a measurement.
{"material": "Au on BeTe(110)", "family": "semiconductors under one contact", "design": {"semiconductor": "BeTe", "face": "(110)", "contact": "Au"}, "name": "Au on BeTe(110)", "semiconductor": "BeTe", "semiconductor_face": "(110)", "contact": "Au", "contact_structure": "fcc", "contact_space_group": "Fm-3m", "spin": "none, so any magnetic order is left out", "terminating_element": null, "segregated_element": null, "method": "Periodic cells of alternating semiconductor and contact, each with two interfaces and its own orientation of the contact, which takes the strain. The learned potential PET-MAD chose each cell's endings and arrangement. Our DFT code then relaxed all but the semiconductor's middle in r²SCAN (PAW, 480 eV). A barrier joins r²SCAN's Fermi level to the bulk's HSE06 band edges through the electrostatic potential in that middle, with spin–orbit coupling in the valence edge. It and the interface energy are means of the cell's two interfaces. The interface energy is against the bulk semiconductor and the strained contact, whose strain energy is the learned potential's, at the chemical potentials given, which are in the middle of any range that is left free, and against the pure element for any added atoms. That with no reservoir has each cell at the potentials that favour it least, of those that the two crystals allow. A relaxation has settled once its forces are under 0.12 eV/Å and the next step promises under 0.03 eV, or once they are under 0.35 eV/Å and two steps have gained under 0.03 eV.", "check_against_measurements": {"summary": "The calculated electron barriers were compared with 84 published values, for cleanly laid metals and a few silicides on 16 semiconductors, and their difference between two semiconductors under one contact was 0.42 eV off (root mean square), or 0.38 eV without two partly finished cases. Diamond, SiC, GaN and ZnO were then set aside, as their barriers had been 0.6 to 1.2 eV off in separate checks of changing the contact, and on the other eleven it was 0.30 eV off, against 0.58 eV for predicting none, with barriers that were 0.16 eV too low on average, and nearly 0.4 eV on ZnS, ZnTe and CdTe. The difference between two contacts on one III–V crystal was worse than predicting none, and so was that between two nitrides or other such compounds on Si or Ge. On Ge, counting a later comparison, six of the seven contacts that were calculated under 0.35 eV measure 0.49 to 0.60. The ordered alloys, InAs, GaSb, AlSb, AlP, BP, BAs, BeTe, CdSe, the polar faces of CdS, compound contacts on any of these but Si and Ge, hole barriers, interface energies and the effect of changing the face are unchecked.", "properties": {"electron barrier": {"bar": "missed, with an error in a change of 0.42 eV, against a bar of 0.40 and 1.50 for predicting no change, once two partly finished cases are counted", "least_change_taken_as_resolved": "0.45 eV"}}, "failed": {"a barrier's change between two contacts on one III–V crystal": "an error in a change of 0.22 eV, against a bar of 0.40 and 0.17 for predicting no change", "a barrier's change between two nitrides or other such compounds on Si or Ge": "an error in a change of 0.36 eV, against a bar of 0.40 and 0.26 for predicting no change"}}, "notes": ["every interface is clean and at 0 K; the search lets the outer 3 to 4 Å of each crystal mix, which for a reactive metal can take up most or all of the contact, as that may be only 11 Å thick", "the search is short and can miss the lowest arrangement, and the barriers have no image lowering or band bending", "the k-mesh is shifted to leave out the zone's centre, so states at a band's very edge aren't sampled; a negative barrier means that the Fermi level lies in the band, and its size is rough", "VASP supplied the band edges' small steps from the k-mesh to the true extrema, and the spin–orbit shift"], "electron_barrier_eV": 1.67, "hole_barrier_eV": 0.74, "hse06_band_gap_eV": 2.41, "interface_energy_J_per_m2": 0.88, "interface_energy_with_no_reservoir_J_per_m2": 0.88, "values_are": "means over the cells", "cells_without_a_result": 0, "barrier_standard_error_eV": 0.07, "barrier_standard_error_is": "from the 0.14 eV by which such a contact's cells usually scatter", "chemical_potentials_against_the_elements_eV": {"Be": -0.47, "Te": -0.47, "Au": 0.0}, "cells": [{"contact_face": "(100)", "contact_strains_percent": [2.9, -2.9], "area_angstrom2": 68.0, "formula": "Au56Be39Te39", "electron_barrier_eV": 1.71, "hole_barrier_eV": 0.7, "interface_energy_J_per_m2": 0.88, "k_mesh": [6, 2, 1], "largest_force_eV_per_angstrom": 0.057, "relaxation_settled": true, "thickest_mixed_layer_angstrom": 0.0, "contact_atoms": 56, "contact_atoms_over_3.6_angstrom_from_the_semiconductors": 40, "structure_from_the_learned_potential": {"lattice_angstrom": [[0.0, 5.66, 0.0], [-12.007, 0.0, 0.0], [5.009, -2.844, 41.047]], "species": ["Au", "Au", "Au", "Au", "Au", "Au", "Au", "Au", "Au", "Au", "Au", "Au", "Au", "Au", "Au", "Au", "Be", "Be", "Be", "Te", "Te", "Te", "Te", "Te", "Te", "Be", "Be", "Be", "Be", "Be", "Be", "Te", "Te", "Te", "Te", "Te", "Te", "Be", "Be", "Be", "Te", "Te", "Te", "Be", "Be", "Be", "Te", "Te", "Te", "Be", "Be", "Be", "Te", "Te", "Te", "Be", "Be", "Be", "Te", "Te", "Te", "Be", "Be", "Be", "Te", "Te", "Te", "Be", "Be", "Be", "Te", "Te", "Te", "Be", "Be", "Be", "Te", "Te", "Te", "Be", "Be", "Be", "Be", "Be", "Be", "Te", "Te", "Te", "Te", "Te", "Te", "Be", "Be", "Be", "Au", "Au", "Au", "Au", "Au", "Au", "Au", "Au", "Au", "Au", "Au", "Au", "Au", "Au", "Au", "Au", "Au", "Au", "Au", "Au", "Au", "Au", "Au", "Au", "Au", "Au", "Au", "Au", "Au", "Au", "Au", "Au", "Au", "Au", "Au", "Au", "Au", "Au", "Au", "Au"], "cartesian_positions_angstrom": [[-7.014, 0.752, -16.374], [-1.011, 0.752, -16.364], [-10.016, 3.63, -16.361], [-7.033, 3.583, -16.349], [-4.012, 0.747, -16.336], [-10.015, 0.784, -16.346], [-4.012, 3.54, -16.335], [-0.993, 3.584, -16.341], [-5.538, 4.983, -14.316], [-2.492, 4.988, -14.309], [-8.52, 5.187, -14.302], [-11.508, 5.188, -14.3], [-5.659, 2.098, -14.209], [-2.362, 2.103, -14.202], [-8.614, 2.257, -14.157], [-11.414, 2.258, -14.154], [-10.005, 2.722, -12.116], [-6.0, 2.854, -12.084], [-2.003, 2.85, -12.077], [-3.999, 4.298, -11.946], [-8.03, 4.189, -11.855], [-11.979, 4.186, -11.853], [-6.0, 1.422, -10.056], [-1.998, 1.42, -10.051], [-10.003, 1.389, -10.036], [-3.998, 5.721, -9.958], [-8.008, 5.7, -9.921], [-11.996, 5.698, -9.918], [-5.997, 2.821, -8.022], [-10.004, 2.822, -8.023], [-2.006, 2.822, -8.021], [-4.001, 4.245, -8.005], [-7.996, 4.234, -7.982], [-12.011, 4.233, -7.98], [-2.001, 1.415, -6.004], [-10.006, 1.415, -6.004], [-6.004, 1.415, -6.004], [0.0, 0.0, -6.004], [-8.005, 0.0, -6.004], [-4.002, 0.0, -6.004], [0.0, 4.245, -4.002], [-8.005, 4.245, -4.002], [-4.002, 4.245, -4.002], [-10.006, 2.83, -4.002], [-6.004, 2.83, -4.002], [-2.001, 2.83, -4.002], [-10.006, 1.415, -2.001], [-6.004, 1.415, -2.001], [-2.001, 1.415, -2.001], [-8.005, 0.0, -2.001], [-4.002, 0.0, -2.001], [0.0, 0.0, -2.001], [-8.005, 4.245, 0.0], [-4.002, 4.245, 0.0], [0.0, 4.245, 0.0], [-6.004, 2.83, 0.0], [-2.001, 2.83, 0.0], [-10.006, 2.83, 0.0], [-6.004, 1.415, 2.001], [-2.001, 1.415, 2.001], [-10.006, 1.415, 2.001], [-4.002, 0.0, 2.001], [0.0, 0.0, 2.001], [-8.005, 0.0, 2.001], [-4.002, 4.245, 4.002], [0.0, 4.245, 4.002], [-8.005, 4.245, 4.002], [-2.001, 2.83, 4.002], [-10.006, 2.83, 4.002], [-6.004, 2.83, 4.002], [-2.001, 1.415, 6.004], [-10.006, 1.415, 6.004], [-6.004, 1.415, 6.004], [0.0, 0.0, 6.004], [-8.005, 0.0, 6.004], [-4.002, 0.0, 6.004], [-12.003, 4.234, 7.98], [-4.01, 4.234, 7.98], [-8.007, 4.246, 8.005], [-2.004, 2.823, 8.022], [-10.003, 2.821, 8.02], [-6.012, 2.822, 8.02], [-0.013, 5.695, 9.921], [-3.999, 5.696, 9.921], [-8.009, 5.717, 9.959], [-2.005, 1.389, 10.034], [-10.012, 1.417, 10.05], [-6.007, 1.418, 10.051], [-0.032, 4.184, 11.858], [-3.983, 4.187, 11.858], [-8.012, 4.293, 11.949], [-10.01, 2.846, 12.077], [-6.014, 2.85, 12.08], [-2.01, 2.72, 12.117], [-0.599, 2.247, 14.156], [-3.399, 2.249, 14.156], [-9.657, 2.093, 14.202], [-6.356, 2.09, 14.203], [-3.491, 5.178, 14.307], [-0.512, 5.176, 14.307], [-9.533, 4.977, 14.308], [-6.476, 4.973, 14.312], [-2.001, 0.776, 16.35], [-8.005, 0.739, 16.331], [-4.983, 3.575, 16.346], [-11.024, 3.575, 16.347], [-8.004, 3.532, 16.333], [-2.001, 3.62, 16.365], [-5.004, 0.745, 16.371], [-11.004, 0.743, 16.37], [-0.499, 4.984, 18.458], [-9.496, 4.965, 18.445], [-6.515, 4.968, 18.446], [-3.504, 4.987, 18.459], [-0.499, 2.154, 18.421], [-9.504, 2.138, 18.42], [-6.508, 2.142, 18.422], [-3.504, 2.158, 18.422], [-11.005, 3.548, 20.522], [-8.01, 3.548, 20.526], [-5.009, 3.561, 20.524], [-2.0, 3.558, 20.527], [-11.004, 0.717, 20.522], [-8.009, 0.718, 20.527], [-5.01, 0.729, 20.521], [-2.001, 0.73, 20.524], [-9.517, 2.131, 22.604], [-6.51, 2.151, 22.593], [-3.506, 2.153, 22.588], [-0.493, 2.133, 22.599], [-9.508, 4.965, 22.628], [-6.509, 4.981, 22.63], [-3.508, 4.984, 22.626], [-0.501, 4.967, 22.623]]}, "structure_relaxed_in_r2scan": {"lattice_angstrom": [[0.0, 5.66, 0.0], [-12.007, 0.0, 0.0], [4.917, -2.845, 40.845]], "species": ["Au", "Au", "Au", "Au", "Au", "Au", "Au", "Au", "Au", "Au", "Au", "Au", "Au", "Au", "Au", "Au", "Be", "Be", "Be", "Te", "Te", "Te", "Te", "Te", "Te", "Be", "Be", "Be", "Be", "Be", "Be", "Te", "Te", "Te", "Te", "Te", "Te", "Be", "Be", "Be", "Te", "Te", "Te", "Be", "Be", "Be", "Te", "Te", "Te", "Be", "Be", "Be", "Te", "Te", "Te", "Be", "Be", "Be", "Te", "Te", "Te", "Be", "Be", "Be", "Te", "Te", "Te", "Be", "Be", "Be", "Te", "Te", "Te", "Be", "Be", "Be", "Te", "Te", "Te", "Be", "Be", "Be", "Be", "Be", "Be", "Te", "Te", "Te", "Te", "Te", "Te", "Be", "Be", "Be", "Au", "Au", "Au", "Au", "Au", "Au", "Au", "Au", "Au", "Au", "Au", "Au", "Au", "Au", "Au", "Au", "Au", "Au", "Au", "Au", "Au", "Au", "Au", "Au", "Au", "Au", "Au", "Au", "Au", "Au", "Au", "Au", "Au", "Au", "Au", "Au", "Au", "Au", "Au", "Au"], "cartesian_positions_angstrom": [[-6.979, 0.744, -16.346], [-0.971, 0.743, -16.333], [-9.984, 3.634, -16.302], [-7.006, 3.574, -16.305], [-3.969, 0.721, -16.289], [-9.989, 0.796, -16.305], [-3.973, 3.538, -16.285], [-0.943, 3.577, -16.297], [-5.538, 4.958, -14.296], [-2.448, 4.933, -14.3], [-8.472, 5.192, -14.275], [-11.471, 5.176, -14.268], [-5.61, 2.078, -14.205], [-2.391, 2.059, -14.206], [-8.559, 2.261, -14.159], [-11.403, 2.249, -14.15], [-10.045, 2.715, -12.122], [-6.031, 2.854, -12.097], [-2.057, 2.868, -12.106], [-4.048, 4.337, -11.939], [-8.076, 4.177, -11.85], [-12.019, 4.186, -11.855], [-6.032, 1.428, -10.054], [-2.022, 1.432, -10.06], [-10.029, 1.389, -10.036], [-4.027, 5.731, -9.96], [-8.031, 5.698, -9.929], [-12.026, 5.7, -9.934], [-6.011, 2.829, -8.025], [-10.017, 2.826, -8.026], [-2.013, 2.829, -8.026], [-4.012, 4.25, -8.009], [-8.013, 4.237, -7.987], [-12.019, 4.239, -7.989], [-2.001, 1.415, -6.004], [-10.006, 1.415, -6.004], [-6.004, 1.415, -6.004], [0.0, 0.0, -6.004], [-8.005, 0.0, -6.004], [-4.002, 0.0, -6.004], [0.0, 4.245, -4.002], [-8.005, 4.245, -4.002], [-4.002, 4.245, -4.002], [-10.006, 2.83, -4.002], [-6.004, 2.83, -4.002], [-2.001, 2.83, -4.002], [-10.006, 1.415, -2.001], [-6.004, 1.415, -2.001], [-2.001, 1.415, -2.001], [-8.005, 0.0, -2.001], [-4.002, 0.0, -2.001], [0.0, 0.0, -2.001], [-8.005, 4.245, 0.0], [-4.002, 4.245, 0.0], [0.0, 4.245, 0.0], [-6.004, 2.83, 0.0], [-2.001, 2.83, 0.0], [-10.006, 2.83, 0.0], [-6.004, 1.415, 2.001], [-2.001, 1.415, 2.001], [-10.006, 1.415, 2.001], [-4.002, 0.0, 2.001], [0.0, 0.0, 2.001], [-8.005, 0.0, 2.001], [-4.002, 4.245, 4.002], [0.0, 4.245, 4.002], [-8.005, 4.245, 4.002], [-2.001, 2.83, 4.002], [-10.006, 2.83, 4.002], [-6.004, 2.83, 4.002], [-2.001, 1.415, 6.004], [-10.006, 1.415, 6.004], [-6.004, 1.415, 6.004], [0.0, 0.0, 6.004], [-8.005, 0.0, 6.004], [-4.002, 0.0, 6.004], [-11.996, 4.24, 7.997], [-3.996, 4.238, 7.996], [-7.996, 4.251, 8.017], [-1.992, 2.825, 8.033], [-9.995, 2.827, 8.034], [-5.998, 2.828, 8.032], [0.017, 5.699, 9.95], [-3.978, 5.697, 9.946], [-7.982, 5.727, 9.978], [-1.98, 1.392, 10.051], [-9.987, 1.433, 10.075], [-5.976, 1.43, 10.07], [0.011, 4.189, 11.883], [-3.933, 4.181, 11.879], [-7.962, 4.336, 11.968], [-9.952, 2.864, 12.132], [-5.979, 2.853, 12.123], [-1.963, 2.718, 12.145], [-0.599, 2.242, 14.186], [-3.434, 2.254, 14.198], [-9.623, 2.051, 14.239], [-6.376, 2.069, 14.239], [-3.526, 5.183, 14.317], [-0.523, 5.167, 14.311], [-9.549, 4.923, 14.344], [-6.46, 4.947, 14.341], [-1.997, 0.784, 16.357], [-8.02, 0.713, 16.333], [-4.98, 3.565, 16.355], [-11.045, 3.565, 16.349], [-8.015, 3.527, 16.333], [-2.001, 3.623, 16.354], [-5.008, 0.736, 16.398], [-11.014, 0.73, 16.388], [-0.513, 4.988, 18.436], [-9.507, 4.96, 18.417], [-6.528, 4.96, 18.411], [-3.511, 4.988, 18.424], [-0.503, 2.159, 18.399], [-9.51, 2.138, 18.395], [-6.53, 2.139, 18.397], [-3.516, 2.161, 18.401], [-11.032, 3.55, 20.458], [-8.026, 3.551, 20.455], [-5.016, 3.572, 20.455], [-2.028, 3.564, 20.461], [-11.027, 0.72, 20.462], [-8.021, 0.722, 20.458], [-5.021, 0.736, 20.455], [-2.033, 0.741, 20.46], [-9.551, 2.127, 22.496], [-6.539, 2.158, 22.479], [-3.543, 2.155, 22.487], [-0.526, 2.125, 22.5], [-9.549, 4.966, 22.516], [-6.55, 4.989, 22.513], [-3.539, 4.987, 22.509], [-0.526, 4.964, 22.512]]}}, {"contact_face": "(110)", "contact_strains_percent": [-2.9, -2.9], "area_angstrom2": 45.3, "formula": "Au33Be26Te26", "electron_barrier_eV": 1.63, "hole_barrier_eV": 0.78, "interface_energy_J_per_m2": 0.86, "k_mesh": [4, 4, 1], "largest_force_eV_per_angstrom": 0.041, "relaxation_settled": true, "thickest_mixed_layer_angstrom": 0.0, "contact_atoms": 33, "contact_atoms_over_3.6_angstrom_from_the_semiconductors": 24, "structure_from_the_learned_potential": {"lattice_angstrom": [[4.002, 5.66, 0.0], [-4.002, 5.66, 0.0], [-0.055, -4.053, 39.459]], "species": ["Au", "Au", "Au", "Au", "Au", "Au", "Au", "Au", "Au", "Be", "Be", "Te", "Te", "Te", "Te", "Be", "Be", "Be", "Be", "Te", "Te", "Te", "Te", "Be", "Be", "Te", "Te", "Be", "Be", "Te", "Te", "Be", "Be", "Te", "Te", "Be", "Be", "Te", "Te", "Be", "Be", "Te", "Te", "Be", "Be", "Te", "Te", "Be", "Be", "Te", "Te", "Be", "Be", "Be", "Be", "Te", "Te", "Te", "Te", "Be", "Be", "Au", "Au", "Au", "Au", "Au", "Au", "Au", "Au", "Au", "Au", "Au", "Au", "Au", "Au", "Au", "Au", "Au", "Au", "Au", "Au", "Au", "Au", "Au", "Au"], "cartesian_positions_angstrom": [[-3.039, 6.506, -16.012], [0.948, 3.678, -15.966], [0.972, 6.522, -15.934], [0.944, 9.328, -15.909], [-0.985, 5.104, -14.44], [-1.071, 7.974, -14.4], [2.874, 5.128, -14.417], [-1.315, 2.26, -14.199], [-3.051, 6.608, -13.152], [-2.013, 8.468, -12.157], [-1.872, 2.837, -12.028], [0.054, 4.316, -11.996], [0.049, 9.828, -11.931], [2.02, 7.068, -10.037], [-2.007, 7.084, -10.032], [-0.002, 5.705, -9.981], [-0.002, 11.314, -9.947], [2.012, 8.486, -8.016], [-2.006, 8.5, -8.003], [0.001, 4.254, -8.008], [0.005, 9.891, -7.982], [-2.001, 7.075, -6.004], [2.001, 7.075, -6.004], [-4.002, 5.66, -6.004], [0.0, 5.66, -6.004], [0.0, 9.905, -4.002], [0.0, 4.245, -4.002], [-2.001, 8.49, -4.002], [-2.001, 2.83, -4.002], [-2.001, 7.075, -2.001], [2.001, 7.075, -2.001], [0.0, 0.0, -2.001], [0.0, 5.66, -2.001], [0.0, 9.905, 0.0], [0.0, 4.245, 0.0], [2.001, 2.83, 0.0], [2.001, 8.49, 0.0], [-2.001, 7.075, 2.001], [2.001, 7.075, 2.001], [-4.002, 5.66, 2.001], [0.0, 5.66, 2.001], [0.0, 9.905, 4.002], [0.0, 4.245, 4.002], [2.001, 2.83, 4.002], [-2.001, 2.83, 4.002], [-2.001, 7.075, 6.004], [2.001, 7.075, 6.004], [-4.002, 5.66, 6.004], [0.0, 5.66, 6.004], [-0.001, 9.899, 7.993], [-0.001, 4.239, 7.993], [1.998, 8.485, 8.014], [-2.004, 8.485, 8.013], [0.011, 11.343, 9.952], [0.011, 5.682, 9.952], [2.007, 7.069, 10.037], [-1.996, 7.069, 10.037], [-0.088, 9.917, 11.951], [-0.088, 4.256, 11.951], [1.894, 2.866, 11.993], [1.894, 8.526, 11.993], [1.157, 2.417, 14.127], [1.156, 8.078, 14.128], [-2.994, 5.317, 14.228], [1.008, 5.316, 14.227], [2.978, 6.705, 15.675], [-1.023, 6.706, 15.675], [-1.013, 9.523, 15.743], [-1.015, 3.863, 15.745], [0.938, 5.295, 17.258], [-3.065, 5.296, 17.258], [0.939, 2.453, 17.269], [0.939, 8.113, 17.274], [-1.07, 6.706, 18.837], [-1.071, 9.534, 18.842], [2.931, 6.705, 18.841], [-1.072, 3.874, 18.843], [0.932, 2.457, 20.397], [0.937, 5.288, 20.382], [0.937, 8.117, 20.403], [-3.07, 5.29, 20.376], [-1.062, 3.877, 21.951], [-1.074, 6.7, 21.957], [-1.077, 9.535, 21.967], [2.929, 6.691, 21.984]]}, "structure_relaxed_in_r2scan": {"lattice_angstrom": [[4.002, 5.66, 0.0], [-4.002, 5.66, 0.0], [-0.027, -4.008, 39.411]], "species": ["Au", "Au", "Au", "Au", "Au", "Au", "Au", "Au", "Au", "Be", "Be", "Te", "Te", "Te", "Te", "Be", "Be", "Be", "Be", "Te", "Te", "Te", "Te", "Be", "Be", "Te", "Te", "Be", "Be", "Te", "Te", "Be", "Be", "Te", "Te", "Be", "Be", "Te", "Te", "Be", "Be", "Te", "Te", "Be", "Be", "Te", "Te", "Be", "Be", "Te", "Te", "Be", "Be", "Be", "Be", "Te", "Te", "Te", "Te", "Be", "Be", "Au", "Au", "Au", "Au", "Au", "Au", "Au", "Au", "Au", "Au", "Au", "Au", "Au", "Au", "Au", "Au", "Au", "Au", "Au", "Au", "Au", "Au", "Au", "Au"], "cartesian_positions_angstrom": [[-3.029, 6.499, -16.019], [0.936, 3.666, -15.973], [0.96, 6.51, -15.915], [0.936, 9.311, -15.912], [-0.98, 5.107, -14.432], [-1.084, 7.983, -14.38], [2.882, 5.133, -14.431], [-1.319, 2.257, -14.183], [-3.055, 6.595, -13.148], [-2.033, 8.452, -12.128], [-1.865, 2.844, -12.03], [0.059, 4.331, -11.979], [0.042, 9.826, -11.937], [2.025, 7.074, -10.023], [-2.011, 7.086, -9.99], [-0.002, 5.718, -9.98], [0.001, 11.318, -9.953], [2.016, 8.489, -8.014], [-2.009, 8.505, -7.993], [0.001, 4.261, -8.009], [0.004, 9.892, -7.987], [-2.001, 7.075, -6.004], [2.001, 7.075, -6.004], [-4.002, 5.66, -6.004], [0.0, 5.66, -6.004], [0.0, 9.905, -4.002], [0.0, 4.245, -4.002], [-2.001, 8.49, -4.002], [-2.001, 2.83, -4.002], [-2.001, 7.075, -2.001], [2.001, 7.075, -2.001], [0.0, 0.0, -2.001], [0.0, 5.66, -2.001], [0.0, 9.905, 0.0], [0.0, 4.245, 0.0], [2.001, 2.83, 0.0], [2.001, 8.49, 0.0], [-2.001, 7.075, 2.001], [2.001, 7.075, 2.001], [-4.002, 5.66, 2.001], [0.0, 5.66, 2.001], [0.0, 9.905, 4.002], [0.0, 4.245, 4.002], [2.001, 2.83, 4.002], [-2.001, 2.83, 4.002], [-2.001, 7.075, 6.004], [2.001, 7.075, 6.004], [-4.002, 5.66, 6.004], [0.0, 5.66, 6.004], [-0.005, 9.905, 7.997], [-0.003, 4.244, 7.998], [1.996, 8.49, 8.015], [-2.006, 8.489, 8.014], [-0.004, 11.361, 9.949], [0.003, 5.7, 9.95], [1.996, 7.079, 10.029], [-2.005, 7.071, 10.025], [-0.082, 9.922, 11.922], [-0.073, 4.26, 11.931], [1.909, 2.852, 12.007], [1.906, 8.524, 12.019], [1.109, 2.391, 14.118], [1.124, 8.055, 14.137], [-2.99, 5.3, 14.204], [0.993, 5.295, 14.236], [2.964, 6.674, 15.709], [-1.043, 6.681, 15.693], [-0.995, 9.496, 15.742], [-1.007, 3.834, 15.756], [0.957, 5.28, 17.265], [-3.043, 5.284, 17.266], [0.95, 2.44, 17.278], [0.945, 8.099, 17.289], [-1.048, 6.704, 18.849], [-1.068, 9.523, 18.822], [2.948, 6.702, 18.854], [-1.066, 3.865, 18.827], [0.928, 2.468, 20.379], [0.943, 5.284, 20.358], [0.933, 8.126, 20.374], [-3.064, 5.292, 20.344], [-1.057, 3.903, 21.918], [-1.067, 6.721, 21.929], [-1.072, 9.558, 21.933], [2.932, 6.709, 21.954]]}}, {"contact_face": "(110)", "contact_strains_percent": [-2.9, -2.9], "area_angstrom2": 68.0, "formula": "Au54Be39Te39", "electron_barrier_eV": 1.62, "hole_barrier_eV": 0.79, "interface_energy_J_per_m2": 0.88, "k_mesh": [4, 4, 1], "largest_force_eV_per_angstrom": 0.032, "relaxation_settled": true, "thickest_mixed_layer_angstrom": 0.0, "contact_atoms": 54, "contact_atoms_over_3.6_angstrom_from_the_semiconductors": 42, "structure_from_the_learned_potential": {"lattice_angstrom": [[4.002, 5.66, 0.0], [-8.005, 5.66, 0.0], [-0.017, -2.833, 40.718]], "species": ["Au", "Au", "Au", "Au", "Au", "Au", "Au", "Au", "Au", "Au", "Au", "Au", "Au", "Au", "Au", "Au", "Au", "Au", "Be", "Be", "Te", "Te", "Te", "Be", "Te", "Te", "Te", "Be", "Be", "Be", "Be", "Be", "Be", "Te", "Te", "Te", "Te", "Te", "Te", "Be", "Be", "Be", "Te", "Te", "Te", "Be", "Be", "Be", "Te", "Te", "Te", "Be", "Be", "Be", "Te", "Te", "Te", "Be", "Be", "Be", "Te", "Te", "Te", "Be", "Be", "Be", "Te", "Te", "Te", "Be", "Be", "Be", "Te", "Te", "Te", "Be", "Be", "Be", "Te", "Te", "Te", "Be", "Be", "Be", "Be", "Be", "Be", "Te", "Te", "Te", "Be", "Te", "Te", "Te", "Be", "Be", "Au", "Au", "Au", "Au", "Au", "Au", "Au", "Au", "Au", "Au", "Au", "Au", "Au", "Au", "Au", "Au", "Au", "Au", "Au", "Au", "Au", "Au", "Au", "Au", "Au", "Au", "Au", "Au", "Au", "Au", "Au", "Au", "Au", "Au", "Au", "Au"], "cartesian_positions_angstrom": [[-3.47, 7.732, -17.254], [3.242, 5.812, -17.236], [-0.789, 8.69, -17.239], [-6.119, 6.785, -17.226], [-2.13, 3.969, -17.214], [0.55, 4.891, -17.21], [1.258, 7.247, -15.73], [-1.534, 6.278, -15.704], [-2.771, 10.112, -15.681], [-5.416, 9.152, -15.679], [-0.098, 2.52, -15.655], [-4.161, 5.371, -15.622], [0.538, 5.035, -14.312], [-0.862, 8.49, -14.236], [-2.111, 3.743, -14.09], [3.314, 5.94, -14.105], [-3.428, 7.626, -14.016], [-6.073, 6.996, -13.948], [-2.09, 8.541, -12.191], [-5.93, 8.312, -12.075], [-4.092, 9.982, -11.986], [-4.017, 4.349, -11.979], [0.105, 4.131, -11.858], [-2.02, 3.015, -11.811], [-2.0, 7.115, -10.117], [1.999, 7.067, -10.014], [-5.99, 7.038, -9.992], [-0.006, 5.702, -9.987], [-4.007, 11.324, -9.946], [-3.976, 5.719, -9.901], [-1.996, 8.48, -8.037], [-6.009, 8.492, -8.004], [-1.996, 2.828, -8.0], [-0.006, 4.257, -8.006], [-3.991, 4.232, -7.991], [-4.001, 9.889, -7.99], [-2.001, 7.075, -6.004], [-6.004, 7.075, -6.004], [-2.001, 1.415, -6.004], [-4.002, 5.66, -6.004], [-8.005, 5.66, -6.004], [0.0, 5.66, -6.004], [-4.002, 4.245, -4.002], [-4.002, 9.905, -4.002], [0.0, 4.245, -4.002], [-2.001, 8.49, -4.002], [-6.004, 8.49, -4.002], [-2.001, 2.83, -4.002], [-2.001, 7.075, -2.001], [-6.004, 7.075, -2.001], [-2.001, 1.415, -2.001], [-4.002, 5.66, -2.001], [-8.005, 5.66, -2.001], [0.0, 5.66, -2.001], [-4.002, 4.245, 0.0], [-4.002, 9.905, 0.0], [0.0, 4.245, 0.0], [-2.001, 8.49, 0.0], [-6.004, 8.49, 0.0], [-2.001, 2.83, 0.0], [-2.001, 7.075, 2.001], [-6.004, 7.075, 2.001], [-2.001, 1.415, 2.001], [-4.002, 5.66, 2.001], [-8.005, 5.66, 2.001], [0.0, 5.66, 2.001], [-4.002, 4.245, 4.002], [-4.002, 9.905, 4.002], [0.0, 4.245, 4.002], [-2.001, 8.49, 4.002], [-6.004, 8.49, 4.002], [-2.001, 2.83, 4.002], [-2.001, 7.075, 6.004], [-6.004, 7.075, 6.004], [-2.001, 1.415, 6.004], [-4.002, 5.66, 6.004], [-8.005, 5.66, 6.004], [0.0, 5.66, 6.004], [-0.004, 4.23, 7.991], [-3.996, 9.892, 7.99], [-4.013, 4.256, 8.004], [-2.011, 2.832, 8.003], [-2.002, 8.488, 8.0], [-6.004, 8.479, 8.036], [-3.986, 11.377, 9.901], [-0.014, 5.664, 9.948], [-4.018, 5.7, 9.985], [2.006, 7.038, 9.991], [-2.012, 7.065, 10.012], [-6.012, 7.113, 10.114], [-2.032, 8.68, 11.803], [-3.91, 4.131, 11.86], [-4.03, 10.004, 11.978], [-0.1, 4.32, 11.99], [-1.938, 2.653, 12.072], [1.903, 2.881, 12.186], [1.917, 6.995, 13.946], [0.562, 1.966, 14.015], [-0.706, 5.941, 14.107], [-2.119, 9.41, 14.087], [-4.875, 8.495, 14.235], [-3.476, 5.032, 14.317], [-4.171, 11.031, 15.62], [-0.109, 8.181, 15.654], [-1.425, 3.49, 15.675], [1.22, 4.452, 15.676], [-5.547, 6.279, 15.702], [-2.756, 7.249, 15.726], [-3.464, 4.891, 17.212], [-2.142, 9.629, 17.213], [1.874, 6.784, 17.224], [-4.803, 8.689, 17.238], [-0.772, 5.812, 17.234], [0.52, 2.072, 17.251], [-0.133, 8.192, 18.78], [-4.14, 11.04, 18.82], [-2.798, 7.259, 18.787], [-1.467, 3.472, 18.812], [1.204, 4.42, 18.826], [-5.476, 6.324, 18.795], [-0.801, 5.841, 20.355], [-4.804, 8.672, 20.362], [-3.472, 4.896, 20.319], [1.866, 6.785, 20.377], [0.53, 2.067, 20.398], [-2.136, 9.615, 20.341], [-1.475, 3.493, 21.924], [-5.472, 6.301, 21.905], [-0.139, 8.209, 21.897], [1.202, 4.428, 21.931], [-4.138, 11.022, 21.938], [-2.8, 7.25, 21.89]]}, "structure_relaxed_in_r2scan": {"lattice_angstrom": [[4.002, 5.66, 0.0], [-8.005, 5.66, 0.0], [-0.017, -2.826, 40.637]], "species": ["Au", "Au", "Au", "Au", "Au", "Au", "Au", "Au", "Au", "Au", "Au", "Au", "Au", "Au", "Au", "Au", "Au", "Au", "Be", "Be", "Te", "Te", "Te", "Be", "Te", "Te", "Te", "Be", "Be", "Be", "Be", "Be", "Be", "Te", "Te", "Te", "Te", "Te", "Te", "Be", "Be", "Be", "Te", "Te", "Te", "Be", "Be", "Be", "Te", "Te", "Te", "Be", "Be", "Be", "Te", "Te", "Te", "Be", "Be", "Be", "Te", "Te", "Te", "Be", "Be", "Be", "Te", "Te", "Te", "Be", "Be", "Be", "Te", "Te", "Te", "Be", "Be", "Be", "Te", "Te", "Te", "Be", "Be", "Be", "Be", "Be", "Be", "Te", "Te", "Te", "Be", "Te", "Te", "Te", "Be", "Be", "Au", "Au", "Au", "Au", "Au", "Au", "Au", "Au", "Au", "Au", "Au", "Au", "Au", "Au", "Au", "Au", "Au", "Au", "Au", "Au", "Au", "Au", "Au", "Au", "Au", "Au", "Au", "Au", "Au", "Au", "Au", "Au", "Au", "Au", "Au", "Au"], "cartesian_positions_angstrom": [[-3.47, 7.728, -17.252], [3.245, 5.79, -17.232], [-0.783, 8.678, -17.233], [-6.118, 6.781, -17.2], [-2.122, 3.962, -17.232], [0.555, 4.877, -17.197], [1.269, 7.213, -15.738], [-1.547, 6.261, -15.715], [-2.763, 10.113, -15.679], [-5.401, 9.149, -15.67], [-0.088, 2.51, -15.646], [-4.164, 5.353, -15.651], [0.524, 5.02, -14.291], [-0.838, 8.445, -14.218], [-2.136, 3.754, -14.165], [3.326, 5.938, -14.11], [-3.42, 7.634, -13.994], [-6.056, 6.984, -13.939], [-2.062, 8.57, -12.169], [-5.93, 8.323, -12.083], [-4.091, 9.98, -11.99], [-4.035, 4.386, -11.976], [0.088, 4.122, -11.842], [-2.042, 3.032, -11.844], [-2.003, 7.124, -10.094], [1.987, 7.079, -10.028], [-5.991, 7.044, -9.98], [-0.013, 5.705, -9.981], [-4.008, 11.336, -9.96], [-3.976, 5.724, -9.891], [-1.999, 8.487, -8.034], [-6.01, 8.494, -8.006], [-2.0, 2.829, -8.007], [-0.007, 4.258, -8.0], [-3.991, 4.238, -7.985], [-4.006, 9.901, -7.996], [-2.001, 7.075, -6.004], [-6.004, 7.075, -6.004], [-2.001, 1.415, -6.004], [-4.002, 5.66, -6.004], [-8.005, 5.66, -6.004], [0.0, 5.66, -6.004], [-4.002, 4.245, -4.002], [-4.002, 9.905, -4.002], [0.0, 4.245, -4.002], [-2.001, 8.49, -4.002], [-6.004, 8.49, -4.002], [-2.001, 2.83, -4.002], [-2.001, 7.075, -2.001], [-6.004, 7.075, -2.001], [-2.001, 1.415, -2.001], [-4.002, 5.66, -2.001], [-8.005, 5.66, -2.001], [0.0, 5.66, -2.001], [-4.002, 4.245, 0.0], [-4.002, 9.905, 0.0], [0.0, 4.245, 0.0], [-2.001, 8.49, 0.0], [-6.004, 8.49, 0.0], [-2.001, 2.83, 0.0], [-2.001, 7.075, 2.001], [-6.004, 7.075, 2.001], [-2.001, 1.415, 2.001], [-4.002, 5.66, 2.001], [-8.005, 5.66, 2.001], [0.0, 5.66, 2.001], [-4.002, 4.245, 4.002], [-4.002, 9.905, 4.002], [0.0, 4.245, 4.002], [-2.001, 8.49, 4.002], [-6.004, 8.49, 4.002], [-2.001, 2.83, 4.002], [-2.001, 7.075, 6.004], [-6.004, 7.075, 6.004], [-2.001, 1.415, 6.004], [-4.002, 5.66, 6.004], [-8.005, 5.66, 6.004], [0.0, 5.66, 6.004], [-0.006, 4.24, 7.998], [-3.995, 9.897, 7.986], [-4.012, 4.258, 8.002], [-2.011, 2.833, 8.008], [-2.003, 8.49, 8.008], [-6.005, 8.486, 8.036], [-3.981, 11.382, 9.895], [-0.01, 5.674, 9.964], [-4.02, 5.704, 9.984], [2.009, 7.043, 9.983], [-2.019, 7.079, 10.03], [-6.011, 7.123, 10.097], [-2.047, 8.692, 11.847], [-3.92, 4.123, 11.849], [-4.041, 10.042, 11.981], [-0.096, 4.321, 11.996], [-1.934, 2.662, 12.087], [1.932, 2.908, 12.175], [1.938, 6.986, 13.946], [0.571, 1.974, 14.003], [-0.687, 5.935, 14.12], [-2.149, 9.416, 14.174], [-4.854, 8.448, 14.229], [-3.491, 5.018, 14.303], [-4.175, 11.015, 15.664], [-0.101, 8.171, 15.658], [-1.41, 3.489, 15.683], [1.228, 4.454, 15.693], [-5.561, 6.263, 15.729], [-2.746, 7.214, 15.749], [-3.461, 4.878, 17.212], [-2.135, 9.624, 17.248], [1.874, 6.783, 17.216], [-4.799, 8.68, 17.249], [-0.771, 5.791, 17.247], [0.52, 2.07, 17.269], [-0.125, 8.178, 18.758], [-4.146, 11.04, 18.81], [-2.795, 7.255, 18.773], [-1.472, 3.464, 18.801], [1.211, 4.413, 18.82], [-5.469, 6.329, 18.778], [-0.796, 5.833, 20.32], [-4.798, 8.663, 20.339], [-3.476, 4.892, 20.292], [1.868, 6.785, 20.356], [0.526, 2.062, 20.368], [-2.134, 9.615, 20.304], [-1.469, 3.5, 21.881], [-5.477, 6.295, 21.858], [-0.146, 8.211, 21.849], [1.205, 4.426, 21.884], [-4.129, 11.009, 21.901], [-2.793, 7.243, 21.839]]}}, {"contact_face": "(111)", "contact_strains_percent": [5.7, -2.9], "area_angstrom2": 90.6, "formula": "Au69Be52Te52", "electron_barrier_eV": 1.7, "hole_barrier_eV": 0.7, "interface_energy_J_per_m2": 0.89, "k_mesh": [6, 2, 1], "largest_force_eV_per_angstrom": 0.056, "relaxation_settled": true, "thickest_mixed_layer_angstrom": 0.0, "contact_atoms": 69, "contact_atoms_over_3.6_angstrom_from_the_semiconductors": 48, "structure_from_the_learned_potential": {"lattice_angstrom": [[0.0, 5.66, 0.0], [-16.009, 0.0, 0.0], [-4.81, 0.349, 40.141]], "species": ["Au", "Au", "Au", "Au", "Au", "Au", "Au", "Au", "Au", "Au", "Au", "Au", "Au", "Au", "Au", "Au", "Au", "Au", "Au", "Au", "Au", "Au", "Be", "Be", "Be", "Be", "Te", "Te", "Te", "Te", "Te", "Te", "Te", "Te", "Be", "Be", "Be", "Be", "Be", "Be", "Be", "Be", "Te", "Te", "Te", "Te", "Te", "Te", "Te", "Te", "Be", "Be", "Be", "Be", "Te", "Te", "Te", "Te", "Be", "Be", "Be", "Be", "Te", "Te", "Te", "Te", "Be", "Be", "Be", "Be", "Te", "Te", "Te", "Te", "Be", "Be", "Be", "Be", "Te", "Te", "Te", "Te", "Be", "Be", "Be", "Be", "Te", "Te", "Te", "Te", "Be", "Be", "Be", "Be", "Te", "Te", "Te", "Te", "Be", "Be", "Be", "Be", "Te", "Te", "Te", "Te", "Be", "Be", "Be", "Be", "Be", "Be", "Be", "Te", "Te", "Be", "Te", "Te", "Te", "Te", "Te", "Be", "Be", "Te", "Be", "Be", "Au", "Au", "Au", "Au", "Au", "Au", "Au", "Au", "Au", "Au", "Au", "Au", "Au", "Au", "Au", "Au", "Au", "Au", "Au", "Au", "Au", "Au", "Au", "Au", "Au", "Au", "Au", "Au", "Au", "Au", "Au", "Au", "Au", "Au", "Au", "Au", "Au", "Au", "Au", "Au", "Au", "Au", "Au", "Au", "Au", "Au", "Au"], "cartesian_positions_angstrom": [[-12.423, 5.401, -16.511], [-1.678, 5.416, -16.5], [-4.369, 3.648, -16.486], [-9.686, 0.825, -16.459], [-4.369, 0.844, -16.465], [-15.07, 1.216, -16.454], [-15.071, 4.011, -16.484], [-7.013, 4.981, -16.449], [-12.353, 2.56, -16.429], [-9.644, 3.682, -16.432], [-1.635, 2.576, -16.436], [-7.122, 2.174, -16.341], [-13.518, 4.154, -14.218], [-2.539, 4.116, -14.217], [-10.706, 5.082, -14.188], [-5.378, 4.955, -14.184], [-16.004, 5.658, -14.156], [-10.44, 2.18, -14.112], [-5.478, 2.061, -14.091], [-13.493, 1.37, -14.029], [-8.008, 0.538, -14.046], [-2.516, 1.335, -14.012], [-13.953, 2.735, -12.183], [-2.066, 2.724, -12.174], [-6.045, 2.85, -12.035], [-9.95, 2.847, -12.003], [-8.002, 4.307, -11.994], [-0.006, 4.106, -11.959], [-11.951, 4.224, -11.831], [-4.042, 4.229, -11.817], [-14.022, 1.4, -10.079], [-1.98, 1.399, -10.07], [-6.031, 1.427, -10.021], [-9.968, 1.419, -10.01], [0.004, 5.612, -10.013], [-7.996, 5.645, -9.958], [-11.999, 5.747, -9.926], [-4.005, 5.753, -9.917], [-14.016, 2.813, -8.034], [-1.99, 2.816, -8.031], [-6.007, 2.83, -8.005], [-9.998, 2.831, -8.003], [-16.006, 4.238, -8.0], [-12.01, 4.242, -8.0], [-3.995, 4.243, -7.997], [-8.001, 4.239, -7.98], [-14.008, 1.415, -6.004], [-10.006, 1.415, -6.004], [-6.004, 1.415, -6.004], [-2.001, 1.415, -6.004], [-12.007, 0.0, -6.004], [-8.005, 0.0, -6.004], [-4.002, 0.0, -6.004], [0.0, 0.0, -6.004], [-12.007, 4.245, -4.002], [-8.005, 4.245, -4.002], [-4.002, 4.245, -4.002], [0.0, 4.245, -4.002], [-10.006, 2.83, -4.002], [-6.004, 2.83, -4.002], [-2.001, 2.83, -4.002], [-14.008, 2.83, -4.002], [-10.006, 1.415, -2.001], [-6.004, 1.415, -2.001], [-2.001, 1.415, -2.001], [-14.008, 1.415, -2.001], [-8.005, 0.0, -2.001], [-4.002, 0.0, -2.001], [0.0, 0.0, -2.001], [-12.007, 0.0, -2.001], [-8.005, 4.245, 0.0], [-4.002, 4.245, 0.0], [0.0, 4.245, 0.0], [-12.007, 4.245, 0.0], [-6.004, 2.83, 0.0], [-2.001, 2.83, 0.0], [-14.008, 2.83, 0.0], [-10.006, 2.83, 0.0], [-6.004, 1.415, 2.001], [-2.001, 1.415, 2.001], [-14.008, 1.415, 2.001], [-10.006, 1.415, 2.001], [-4.002, 0.0, 2.001], [0.0, 0.0, 2.001], [-12.007, 0.0, 2.001], [-8.005, 0.0, 2.001], [-4.002, 4.245, 4.002], [0.0, 4.245, 4.002], [-12.007, 4.245, 4.002], [-8.005, 4.245, 4.002], [-2.001, 2.83, 4.002], [-14.008, 2.83, 4.002], [-10.006, 2.83, 4.002], [-6.004, 2.83, 4.002], [-2.001, 1.415, 6.004], [-14.008, 1.415, 6.004], [-10.006, 1.415, 6.004], [-6.004, 1.415, 6.004], [0.0, 0.0, 6.004], [-12.007, 0.0, 6.004], [-8.005, 0.0, 6.004], [-4.002, 0.0, 6.004], [-16.011, 4.232, 7.968], [-4.026, 4.232, 7.993], [-11.986, 4.231, 7.994], [-8.007, 4.254, 8.024], [-14.001, 2.834, 7.993], [-2.014, 2.833, 7.996], [-6.028, 2.81, 8.041], [-9.986, 2.809, 8.042], [-0.008, 5.703, 9.9], [-4.036, 5.722, 9.91], [-11.98, 5.72, 9.911], [-13.998, 1.382, 9.969], [-2.02, 1.388, 9.976], [-8.012, 5.647, 10.046], [-6.023, 1.428, 10.108], [-9.997, 1.431, 10.112], [-0.007, 4.128, 11.747], [-3.926, 4.291, 11.891], [-12.093, 4.297, 11.904], [-14.023, 2.792, 11.925], [-2.001, 2.785, 11.954], [-8.01, 4.174, 12.022], [-5.942, 2.813, 12.216], [-10.081, 2.809, 12.231], [-5.512, 1.513, 14.098], [-10.569, 1.509, 14.104], [-8.04, 0.142, 14.194], [-13.456, 2.582, 14.173], [-2.573, 2.523, 14.189], [-13.306, 5.511, 14.235], [-2.72, 5.458, 14.244], [-16.008, 1.416, 14.275], [-5.473, 4.306, 14.281], [-10.541, 4.301, 14.307], [-16.012, 4.297, 14.422], [-8.931, 1.415, 16.506], [-6.378, 2.823, 16.525], [-8.948, 4.212, 16.563], [-11.614, 2.792, 16.556], [-3.702, 1.316, 16.57], [-6.341, 5.658, 16.565], [-3.686, 4.124, 16.595], [-11.564, 5.638, 16.601], [-14.248, 1.282, 16.602], [-1.043, 5.643, 16.634], [-14.254, 4.13, 16.631], [-0.985, 2.812, 16.66], [-12.573, 4.14, 18.967], [-12.571, 1.315, 18.949], [-15.266, 5.594, 18.956], [-1.946, 4.232, 18.973], [-15.225, 2.754, 18.964], [-1.925, 1.41, 18.96], [-4.632, 5.611, 18.942], [-7.283, 4.17, 18.942], [-4.606, 2.774, 18.94], [-7.267, 1.35, 18.926], [-9.92, 5.553, 18.976], [-9.912, 2.717, 18.929], [-13.529, 5.5, 21.32], [-13.533, 2.667, 21.35], [-0.198, 1.401, 21.326], [-2.886, 5.707, 21.271], [-0.197, 4.223, 21.307], [-2.876, 2.866, 21.325], [-5.56, 1.423, 21.3], [-8.208, 5.526, 21.304], [-5.543, 4.238, 21.296], [-8.229, 2.688, 21.319], [-10.892, 1.224, 21.314], [-10.891, 4.032, 21.329]]}, "structure_relaxed_in_r2scan": {"lattice_angstrom": [[0.0, 5.66, 0.0], [-16.009, 0.0, 0.0], [-4.801, 0.38, 39.983]], "species": ["Au", "Au", "Au", "Au", "Au", "Au", "Au", "Au", "Au", "Au", "Au", "Au", "Au", "Au", "Au", "Au", "Au", "Au", "Au", "Au", "Au", "Au", "Be", "Be", "Be", "Be", "Te", "Te", "Te", "Te", "Te", "Te", "Te", "Te", "Be", "Be", "Be", "Be", "Be", "Be", "Be", "Be", "Te", "Te", "Te", "Te", "Te", "Te", "Te", "Te", "Be", "Be", "Be", "Be", "Te", "Te", "Te", "Te", "Be", "Be", "Be", "Be", "Te", "Te", "Te", "Te", "Be", "Be", "Be", "Be", "Te", "Te", "Te", "Te", "Be", "Be", "Be", "Be", "Te", "Te", "Te", "Te", "Be", "Be", "Be", "Be", "Te", "Te", "Te", "Te", "Be", "Be", "Be", "Be", "Te", "Te", "Te", "Te", "Be", "Be", "Be", "Be", "Te", "Te", "Te", "Te", "Be", "Be", "Be", "Be", "Be", "Be", "Be", "Te", "Te", "Be", "Te", "Te", "Te", "Te", "Te", "Be", "Be", "Te", "Be", "Be", "Au", "Au", "Au", "Au", "Au", "Au", "Au", "Au", "Au", "Au", "Au", "Au", "Au", "Au", "Au", "Au", "Au", "Au", "Au", "Au", "Au", "Au", "Au", "Au", "Au", "Au", "Au", "Au", "Au", "Au", "Au", "Au", "Au", "Au", "Au", "Au", "Au", "Au", "Au", "Au", "Au", "Au", "Au", "Au", "Au", "Au", "Au"], "cartesian_positions_angstrom": [[-12.438, 5.424, -16.461], [-1.677, 5.443, -16.478], [-4.412, 3.595, -16.425], [-9.69, 0.8, -16.461], [-4.388, 0.781, -16.416], [-15.065, 1.218, -16.429], [-15.081, 4.018, -16.442], [-7.047, 4.965, -16.41], [-12.359, 2.58, -16.386], [-9.651, 3.648, -16.421], [-1.628, 2.6, -16.393], [-7.122, 2.159, -16.334], [-13.489, 4.172, -14.194], [-2.568, 4.167, -14.224], [-10.668, 5.046, -14.192], [-5.423, 4.941, -14.152], [-15.998, 5.626, -14.146], [-10.457, 2.145, -14.096], [-5.494, 2.05, -14.08], [-13.5, 1.373, -14.012], [-8.024, 0.573, -14.022], [-2.504, 1.355, -14.012], [-13.934, 2.737, -12.173], [-2.063, 2.724, -12.184], [-6.037, 2.861, -12.035], [-9.948, 2.839, -12.016], [-7.998, 4.321, -11.994], [0.003, 4.105, -11.948], [-11.941, 4.238, -11.824], [-4.031, 4.236, -11.816], [-14.011, 1.401, -10.063], [-1.978, 1.402, -10.058], [-6.028, 1.434, -10.017], [-9.965, 1.429, -10.005], [0.007, 5.622, -10.023], [-7.994, 5.661, -9.971], [-11.99, 5.75, -9.931], [-4.004, 5.757, -9.929], [-14.011, 2.823, -8.035], [-1.991, 2.826, -8.034], [-6.008, 2.837, -8.009], [-9.994, 2.837, -8.006], [-16.004, 4.242, -8.004], [-12.004, 4.245, -8.0], [-3.998, 4.247, -8.0], [-8.0, 4.247, -7.989], [-14.008, 1.415, -6.004], [-10.006, 1.415, -6.004], [-6.004, 1.415, -6.004], [-2.001, 1.415, -6.004], [-12.007, 0.0, -6.004], [-8.005, 0.0, -6.004], [-4.002, 0.0, -6.004], [0.0, 0.0, -6.004], [-12.007, 4.245, -4.002], [-8.005, 4.245, -4.002], [-4.002, 4.245, -4.002], [0.0, 4.245, -4.002], [-10.006, 2.83, -4.002], [-6.004, 2.83, -4.002], [-2.001, 2.83, -4.002], [-14.008, 2.83, -4.002], [-10.006, 1.415, -2.001], [-6.004, 1.415, -2.001], [-2.001, 1.415, -2.001], [-14.008, 1.415, -2.001], [-8.005, 0.0, -2.001], [-4.002, 0.0, -2.001], [0.0, 0.0, -2.001], [-12.007, 0.0, -2.001], [-8.005, 4.245, 0.0], [-4.002, 4.245, 0.0], [0.0, 4.245, 0.0], [-12.007, 4.245, 0.0], [-6.004, 2.83, 0.0], [-2.001, 2.83, 0.0], [-14.008, 2.83, 0.0], [-10.006, 2.83, 0.0], [-6.004, 1.415, 2.001], [-2.001, 1.415, 2.001], [-14.008, 1.415, 2.001], [-10.006, 1.415, 2.001], [-4.002, 0.0, 2.001], [0.0, 0.0, 2.001], [-12.007, 0.0, 2.001], [-8.005, 0.0, 2.001], [-4.002, 4.245, 4.002], [0.0, 4.245, 4.002], [-12.007, 4.245, 4.002], [-8.005, 4.245, 4.002], [-2.001, 2.83, 4.002], [-14.008, 2.83, 4.002], [-10.006, 2.83, 4.002], [-6.004, 2.83, 4.002], [-2.001, 1.415, 6.004], [-14.008, 1.415, 6.004], [-10.006, 1.415, 6.004], [-6.004, 1.415, 6.004], [0.0, 0.0, 6.004], [-12.007, 0.0, 6.004], [-8.005, 0.0, 6.004], [-4.002, 0.0, 6.004], [-16.014, 4.232, 7.972], [-4.024, 4.235, 8.002], [-11.991, 4.235, 7.998], [-8.007, 4.256, 8.035], [-14.003, 2.837, 8.001], [-2.014, 2.835, 8.004], [-6.024, 2.814, 8.052], [-9.99, 2.814, 8.051], [-0.006, 5.698, 9.91], [-4.028, 5.718, 9.936], [-11.992, 5.721, 9.927], [-14.006, 1.387, 9.978], [-2.015, 1.386, 9.985], [-8.009, 5.645, 10.073], [-6.016, 1.425, 10.116], [-10.004, 1.426, 10.116], [-0.007, 4.14, 11.762], [-3.917, 4.276, 11.904], [-12.108, 4.285, 11.899], [-14.038, 2.772, 11.968], [-1.988, 2.778, 11.977], [-8.009, 4.163, 12.031], [-5.931, 2.8, 12.248], [-10.093, 2.802, 12.246], [-5.52, 1.504, 14.125], [-10.538, 1.506, 14.123], [-8.048, 0.083, 14.218], [-13.422, 2.574, 14.195], [-2.533, 2.541, 14.227], [-13.33, 5.495, 14.232], [-2.72, 5.469, 14.235], [-15.964, 1.453, 14.258], [-5.453, 4.315, 14.307], [-10.582, 4.311, 14.305], [-16.03, 4.328, 14.429], [-8.942, 1.382, 16.53], [-6.384, 2.814, 16.52], [-8.947, 4.19, 16.56], [-11.604, 2.788, 16.546], [-3.715, 1.3, 16.57], [-6.348, 5.651, 16.576], [-3.648, 4.114, 16.58], [-11.56, 5.635, 16.595], [-14.26, 1.279, 16.611], [-1.042, 5.696, 16.631], [-14.226, 4.129, 16.622], [-0.966, 2.854, 16.662], [-12.566, 4.137, 18.924], [-12.557, 1.316, 18.897], [-15.273, 5.611, 18.926], [-1.952, 4.272, 18.941], [-15.221, 2.773, 18.924], [-1.933, 1.45, 18.926], [-4.632, 5.61, 18.903], [-7.286, 4.144, 18.914], [-4.606, 2.778, 18.889], [-7.266, 1.338, 18.897], [-9.911, 5.537, 18.951], [-9.9, 2.703, 18.896], [-13.516, 5.499, 21.22], [-13.522, 2.664, 21.257], [-0.206, 1.447, 21.255], [-2.894, 5.742, 21.205], [-0.199, 4.261, 21.237], [-2.88, 2.904, 21.248], [-5.558, 1.449, 21.214], [-8.198, 5.498, 21.241], [-5.542, 4.253, 21.212], [-8.228, 2.661, 21.271], [-10.885, 1.222, 21.246], [-10.882, 4.028, 21.244]]}}], "run_times": ["structure search with the learned potential PET-MAD, 4 runs (85 to 173 atoms): 318 to 972 s each on 16 vCPUs (AMD EPYC, Intel Xeon).", "r²SCAN relaxation in our DFT code, 4 runs (85 to 173 atoms): 48 to 291 s each on 16 vCPUs (AMD EPYC, Intel Xeon).", "r²SCAN single point in our DFT code (134 atoms): 1,783 s on 16 vCPUs (Intel Xeon).", "r²SCAN single point in our DFT code, 2 runs (85 to 132 atoms): 80 to 396 s each on 16 vCPUs (AMD EPYC, Intel Xeon).", "r²SCAN single point in our DFT code (173 atoms): 126 s on 60 vCPUs (AMD EPYC)."]}